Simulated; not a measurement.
{"formula": "Ba2Ag3Sb5", "space_group": "C2/c", "property": "Mössbauer parameters", "of": {"nucleus": "121Sb"}, "method": {"name": "r²SCAN+rVV10", "program": "dft", "known_error": "In our tests its isomer shifts missed 16 measured ones by 0.5 mm/s on average, and its quadrupole couplings missed 83 measured ones of various elements, three of them Sb's, by 10% in the median."}, "notes": ["The parameters are for atoms at rest. Velocities are for the γ ray of 37.13 keV. The coupling is eQVzz, for the ground level's tabulated quadrupole moment Q of −543 mb (Stone, IAEA, INDC(NDS)-0833, 2021). A site's number counts its element's sites in the structure's order.", "The isomer shift is against InSb, from the density at the nucleus by a straight line that is fitted to the measured shifts of 16 sites. In our tests that line put InSb itself at +0.47 mm/s, and not at zero. How well it ranks similar crystals hasn't been tested.", "Spin–orbit coupling is left out, which can move the gradients at and beside Sb. In our tests it moved some heavy elements' by next to nothing, and Bi's in Bi₂Se₃ by over half."], "structure": {"cell": {"a": 12.945, "b": 14.52, "c": 7.258, "beta": 122.66}, "sites": [["Ba", "8f", 0.2393, 0.1283, 0.2543], ["Ag", "4e", 0, 0.0194, 0.25], ["Ag", "8f", 0.1244, 0.3782, 0.0948], ["Sb", "4e", 0, 0.2796, 0.25], ["Sb", "4e", 0, 0.4889, 0.25], ["Sb", "4e", 0, 0.7518, 0.25], ["Sb", "8f", 0.1265, 0.11, 0.652]], "relaxed_in": "r²SCAN+rVV10", "starting_structure": "a calculated one from the Alexandria database"}, "values": {"sites": {"Sb1": {"isomer_shift_mm_per_s": -2.16, "quadrupole_coupling_mm_per_s": 15.17, "Vzz_1e21_V_per_m2": -34.6, "asymmetry": 0.78, "Vzz_axis": "at 65° to its shortest bond (to Ag)"}, "Sb2": {"isomer_shift_mm_per_s": -1.22, "quadrupole_coupling_mm_per_s": 10.68, "Vzz_1e21_V_per_m2": -24.4, "asymmetry": 0.18, "Vzz_axis": "at 58° to its shortest bond (to Ag)"}, "Sb3": {"isomer_shift_mm_per_s": -1.73, "quadrupole_coupling_mm_per_s": 11.47, "Vzz_1e21_V_per_m2": -26.2, "asymmetry": 0.55, "Vzz_axis": "at 46° to its shortest bond (to Ag)"}, "Sb4": {"isomer_shift_mm_per_s": -0.06, "quadrupole_coupling_mm_per_s": -9.8, "Vzz_1e21_V_per_m2": 22.4, "asymmetry": 0.22, "Vzz_axis": "towards a neighbouring Sb"}}, "mean_isomer_shift_mm_per_s": -1.05}, "ground_state": {"method": "r²SCAN+rVV10", "program": "dft", "energy_above_hull_meV_per_atom": 96, "magnetic_order": "none"}, "notes_on_the_results": {"notes": ["By Löwdin's projections, Sb1's valence shell holds 1.75 s and 3.49 p electrons, of which the p orbital along the axis of Vzz holds 1.39 electrons, and the two across it 1.05 each on average; Sb2's valence shell holds 1.73 s and 3.66 p electrons, of which the p orbital along the axis of Vzz holds 1.40 electrons, and the two across it 1.13 each on average; Sb3's valence shell holds 1.71 s and 3.41 p electrons, of which the p orbital along the axis of Vzz holds 1.36 electrons, and the two across it 1.03 each on average. These counts move charge from anions to cations, so they compare only between sites with like neighbours, and to about 0.03 electron. In our tests such counts followed large changes of a gradient, but not always those of about 10%. In a few test crystals an s electron was worth about −19 mm/s of shift, and a p electron +1."]}, "run_times": {"this_property": ["r²SCAN+rVV10 single point with electric field gradients, 2 runs (20 atoms): 73 s (360 k-points) and 2.0 min (168 k-points) on 16 vCPUs (Intel Xeon).", "r²SCAN+rVV10 single point (20 atoms, 168 k-points): 42 s on 16 vCPUs (AMD EPYC).", "Together these used 63 vCPU-minutes."]}}